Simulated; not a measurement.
{"formula": "Mg2Pd3Zn6", "space_group": "P-1", "property": "orbital make-up of the electronic states", "method": {"name": "r²SCAN, with Löwdin's projections of the states", "program": "our DFT code", "known_error": "In our tests on 61 crystals, our DFT code and VASP agreed within 0.05 eV on a centre and 1 point on a share nine times in ten, but another choice of orbitals often changes a share by 10 to 60% of itself, and typically moves a centre by 0.1 eV, or by 0.3 for an early metal's d and 0.7 for a metal's p."}, "notes": ["Our DFT code projects the states on free atoms' orbitals, made orthogonal by Löwdin's method, and our own script averages over energy, so counts and shares are approximate.", "A shell's centre is the mean energy of the middle 80% of its filled states, over all its element's atoms, and its marks are the means around their 10% and 90% points. Its count includes its share of the bonds, so a formally empty shell has one too.", "In our tests against measurement (in arXiv:1505.05245 and arXiv:2007.11150), r²SCAN put the d states of Zn and Cd 1.6 to 3.2 eV too high.", "Energies are from the Fermi level, and states are counted down to −12 eV, or −17 for Zn 3d. A shell may have gaps between its marks, so its centre is a mean and needn't be a level. Weight in a distant band can pull a mark far out, and the centre too.", "Densities of states are of both spins, and are converged to about 5%, except beside narrow peaks and in dips. Those at the Fermi level are averaged over about 0.1 eV, so beside a steep edge they take in its tail."], "caution": "Some of these results are doubtful; see the notes after them.", "structure": {"cell": {"a": 4.658, "b": 4.935, "c": 7.311, "alpha": 86.74, "beta": 83.85, "gamma": 76.38}, "sites": [["Mg", "2i", 0.449, 0.0902, 0.1936], ["Pd", "1a", 0, 0, 0], ["Pd", "2i", 0.3235, 0.29, 0.5466], ["Zn", "2i", 0.1202, 0.8186, 0.6192], ["Zn", "2i", 0.1947, 0.649, 0.2696], ["Zn", "2i", 0.2499, 0.4686, 0.9007]], "relaxed_in": "r²SCAN", "starting_structure": "a calculated one from the Alexandria database"}, "values": {"filled_shells": {"Pd 4d": {"electrons_per_atom": 9.6, "centre_eV": -3.42, "lower_mark_eV": -5.1, "upper_mark_eV": -2.2}, "Zn 3d": {"electrons_per_atom": 10.0, "centre_eV": -7.71, "lower_mark_eV": -8.2, "upper_mark_eV": -7.2}}, "states_at_the_fermi_level_per_eV_per_atom": 0.23, "mean_states_per_eV_per_atom_in_ranges_from_the_fermi_level": {"−1.5 to 0 eV": 0.3, "−0.3 to 0 eV": 0.23, "0 to 0.3 eV": 0.24, "0 to 1.5 eV": 0.24}, "shares_at_the_fermi_level_percent": {"Pd 4d": 14, "Zn 3d": 1, "the rest": 85}, "states_at_the_fermi_level_per_eV_per_atom_of_its_element": {"Pd 4d": 0.11, "Zn 3d": 0.005}}, "ground_state": {"method": "r²SCAN", "program": "our DFT code", "energy_above_hull_meV_per_atom": 57, "magnetic_order": "none"}, "notes_on_the_results": {"notes": ["Within 1.5 eV of the Fermi level the density of states, per eV and atom and averaged over about 0.1 eV, is highest (0.38) at the lower end of that range. Within 1.5 eV of the Fermi level it is lowest (0.22) at +0.85 eV.", "The rest of the states lies in shells that aren't named, such as most elements' outer s, or in no orbital, as between the atoms. At the Fermi level it is so large that the named shells are a poor description. Most metals' empty p shells aren't projected on, so their neighbours' counts and shares take in part of that weight."]}, "run_times": {"this_property": ["Our DFT code, r²SCAN single point with density of states (11 atoms, 320 k-points, 1,890-point k-mesh for the density of states): 73 s on 16 vCPUs (AMD EPYC)."]}}